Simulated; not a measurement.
{"formula": "Zr3MnNi8", "space_group": "R3m", "property": "electric field gradients and quadrupole couplings", "method": {"name": "r²SCAN", "program": "our DFT code", "known_error": "In our tests on 74 crystals, none a known magnet or with a U, 83 quadrupole couplings lay typically 10% from the measured ones, but small ones can be far off, and in four salts with nearly degenerate d orbitals Fe's Mössbauer splittings were mostly 1.6 to 3 times too large."}, "notes": ["The gradients are for atoms at rest. Vzz is the tensor's principal value of largest size. A coupling is the size of eQVzz/h, for the isotope's tabulated quadrupole moment Q (Stone, IAEA, INDC(NDS)-0833, 2021). A site's number counts its element's sites in the structure's order.", "The gradient at Ni1, Ni2, Ni3 and Ni4 is less sure than the known error says. In our repeats of gradients over 0.3 × 10²¹ V/m² that passed our other checks, our DFT code's and VASP's sizes differed by over a quarter at 17 of 48 sites of Ni and 12 of 44 of Ir, against 4% of all others.", "The gradients are those of the magnetic state, whose order, uneven filling of the orbitals or slight distortion can give a site a gradient or an asymmetry that the structure's symmetry forbids. Where it makes a site's atoms differ, the largest is given. An NQR line leaves out the hyperfine field of that order, which would split it.", "The remaining notes are on the crystal's structure and ground state.", "r²SCAN can give a metal moments that are too large, or that the real one lacks, and can choose the wrong order."], "values": {"sites": {"Zr1": {"Vzz_1e21_V_per_m2": 0.0}, "Zr2": {"Vzz_1e21_V_per_m2": -0.24, "asymmetry": 0.0, "isotope": "91Zr", "quadrupole_coupling_size_MHz": 1.04, "highest_NQR_line_MHz": 0.311}, "Zr3": {"Vzz_1e21_V_per_m2": 1.62, "asymmetry": 0.0, "isotope": "91Zr", "quadrupole_coupling_size_MHz": 6.89, "highest_NQR_line_MHz": 2.07}, "Mn": {"Vzz_1e21_V_per_m2": -0.7, "asymmetry": 0.0, "Vzz_axis": "along c (towards a neighbouring Zr)", "isotope": "55Mn", "quadrupole_coupling_size_MHz": 5.56, "highest_NQR_line_MHz": 1.67}, "Ni1": {"Vzz_1e21_V_per_m2": -2.74, "asymmetry": 0.0, "isotope": "61Ni", "quadrupole_coupling_size_MHz": 10.7, "highest_NQR_line_MHz": 5.37}, "Ni2": {"Vzz_1e21_V_per_m2": -3.31, "asymmetry": 0.0, "isotope": "61Ni", "quadrupole_coupling_size_MHz": 13.0, "highest_NQR_line_MHz": 6.48}, "Ni3": {"Vzz_1e21_V_per_m2": -2.82, "asymmetry": 0.45, "isotope": "61Ni", "quadrupole_coupling_size_MHz": 11.1, "highest_NQR_line_MHz": 5.71}, "Ni4": {"Vzz_1e21_V_per_m2": -3.69, "asymmetry": 0.01, "isotope": "61Ni", "quadrupole_coupling_size_MHz": 14.5, "highest_NQR_line_MHz": 7.23}}}, "structure": {"cell": {"a": 4.822, "c": 23.778}, "sites": [["Zr", "3a", 0, 0, 0], ["Zr", "3a", 0, 0, 0.1278], ["Zr", "3a", 0, 0, 0.516], ["Mn", "3a", 0, 0, 0.6373], ["Ni", "3a", 0, 0, 0.3188], ["Ni", "3a", 0, 0, 0.8188], ["Ni", "9b", 0.1663, 0.8337, 0.4024], ["Ni", "9b", 0.1685, 0.8315, 0.9026]], "relaxed_in": "r²SCAN", "starting_structure": "a calculated one from the Alexandria database"}, "ground_state": {"method": "r²SCAN", "program": "our DFT code", "energy_above_hull_meV_per_atom": 12, "magnetic_order": "ferromagnetic"}, "notes_on_the_results": {"notes": ["By Löwdin's projections, Mn's d orbitals hold 5.51 electrons, and dxy + dx²−y² − (dxz + dyz)/2 − dz² is −0.03, with z along the axis of Vzz. These counts move charge from anions to cations, so they compare only between sites with like neighbours, and to about 0.03 electron. A positive imbalance makes Vzz more positive, but uneven p orbitals, which aren't counted, often outweigh it.", "At Zr1, Vzz is under 0.005 in size, and is counted as zero.", "At Zr2, Zr3, Ni1, Ni2, Ni3 and Ni4, a coarser mesh of k-points may change the gradient by up to a quarter, or by 0.04 × 10²¹ V/m² where it is small."]}, "run_times": {"this_property": ["Our DFT code, r²SCAN single point with electric field gradients, 2 runs (12 atoms, spin-polarised): 92 s (500 k-points) and 3.5 min (1,323 k-points) on 16 vCPUs (Intel Xeon).", "Our DFT code, r²SCAN single point (12 atoms, 784 k-points, spin-polarised): 1.8 min on 16 vCPUs (Intel Xeon).", "Together these used 1.8 vCPU-hours."]}}